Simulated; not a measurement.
{"formula": "Co3Ir", "space_group": "P6_3/mmc", "property": "optical response and colour of a metal", "method": {"name": "r²SCAN", "program": "dft", "known_error": "In our tests on 21 metals, its reflectance near 633 nm missed the measured one by 4 percentage points in the median, but by 19 to 28 in copper, TiN and AuAl₂, and in an earlier test by 38 in VN."}, "notes": ["The spectrum is that of independent particles, without local fields or spin–orbit coupling. The free electrons' damping isn't calculated, but taken as 0.1 eV. The transitions between bands are smeared by 0.1 eV, and their lifetimes, which would smooth peaks and dips, are left out.", "A reflectance is a flat surface's at normal incidence, and the colour is that of its mirror reflection in daylight. They and ε are means over polarisations. The film is free-standing and has that mean ε, and the sunlight is AM1.5G. The sphere is far smaller than the wavelength, and a value for a range is a mean over photon energy.", "These are the figures of the magnetic order that is given, and can change much with that order. The plasma energy and colour can be far off if the moments are false.", "The lowest plasmon is taken as the first energy at which ε₁ rises through zero with an ε₂ under 2, or under 5 if that zero is sharp. The strongest peak of energy loss can lie far higher. Over 8 eV ε₁ often grazes zero, so the plasmon can be many eV wide, and another zero could have counted. Its energy hasn't been tested against measurement.", "The remaining notes are on the crystal's structure and ground state.", "r²SCAN puts the magnetic metals Cr, Fe and Co too low in energy beside many of their compounds, so one that has been made can seem unstable, most of all where that element is among its competing phases.", "The magnetic orders were compared without spin–orbit coupling, which is strong on Ir, and can change which is lowest.", "r²SCAN can give a metal moments that are too large, or that the real one lacks, and can choose the wrong order."], "values": {"unscreened_plasma_energy_of_free_electrons_eV": 5.56, "least_unscreened_plasma_energy_over_polarisations_eV": 5.2, "polarisation_of_plasmon_and_onset": "along c", "lowest_plasmon_eV": 23.4, "interband_onset_eV": null, "reflectance_percent": {"450 nm": 69, "550 nm": 65, "633 nm": 65, "650 nm": 65}, "permittivity_at_633_nm": {"ε1": -3.4, "ε2": 38}, "interband_ε2": {"0.5 eV": 40, "0.75 eV": 30, "1 eV": 32, "1.25 eV": 36, "1.5 eV": 45, "2 eV": 37, "3 eV": 19, "5 eV": 6.5}, "plasmonic_quality_−ε1/ε2_at_633_nm": 0.09, "colour_CIELAB": {"L*": 85, "a*": 0, "b*": -3, "C*": 3}, "sunlight_absorbed_by_an_opaque_piece_percent": 34, "daylight_through_a_10_nm_film_percent": 10, "width_of_hyperbolic_range_eV": 0.0, "absorption_of_a_small_sphere_in_water_um2_per_um3": {"400 to 700 nm": 8.5, "700 to 1350 nm": 3.3}, "mean_interband_ε2_from_800_to_2500_nm": 35}, "structure": {"cell": {"a": 5.144, "c": 4.113}, "sites": [["Co", "6h", 0.8377, 0.6754, 0.25], ["Ir", "2c", "1/3", "2/3", 0.25]], "relaxed_in": "r²SCAN", "starting_structure": "a calculated one from the Open Quantum Materials Database"}, "ground_state": {"method": "r²SCAN", "program": "dft", "energy_above_hull_meV_per_atom": 16, "magnetic_order": "ferromagnetic"}, "notes_on_the_results": {"notes": ["The DFT code found the electrons' ground state again for the spectrum, with its own PAW datasets, at the structure that an earlier build had relaxed. The spectrum's ε₁ includes, at each photon energy, the part from the empty bands above those that are summed, and from the atoms' cores where their datasets allow that.", "The free electrons' plasma energy is 5.56 eV (5.2 across c and 6.2 along c). The plasmon is given for light polarised along c, where the crystal conducts best. That polarisation's ε₁ first rises through zero at 1.37 eV, but with an ε₂ of 36 that is too damped to count as a plasmon. The lowest zero that is sharp, or has little loss, is the plasmon at 23.40 eV.", "Up to 8 eV, the mean ε₂ of the transitions between bands has a local peak of 45 at 1.6 eV. For light polarised along c, the ε₂ of the transitions between bands is already over 1 at 0.3 eV, the lowest energy that is looked at, so no onset is given. A clear window, in which it stays under 1 just above the plasmon, is looked for only where the plasmon lies under 5 eV.", "The absorption of a small sphere of it in water has no strong, clear peak between 0.5 and 5 eV, but rises to 74 μm² per μm³ by 5 eV. The sphere's plasmon needs ε₁ near −3.5 and a small ε₂.", "From 0.92 eV to 1.36 eV, ε₁ is negative for one polarisation and positive for another, and that is the widest of several such stretches. But to count as hyperbolic it has to be larger in size than ε₂ in both, and no such range is 0.05 eV wide. Within that stretch it comes nearest at 1.03 eV, where ε is 9.2 + 34i across c and −11 + 39i along c.", "ε₁ only grazes zero at the plasmon of 23.40 eV, so a small change in ε₁ would remove that crossing. From 23.39 eV, where it turns negative, up to the plasmon, it stays within 0.01 of zero."]}, "run_times": {"this_property": ["r²SCAN single point with independent-particle optics (8 atoms, 1,200 k-points, 71 empty bands, k·p interpolation between the k-points, spin-polarised): 79 s on 16 vCPUs (Intel Xeon)."]}}